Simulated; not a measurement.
{"formula": "SmScO3", "space_group": "Pnma", "property": "relaxed structure and ground state", "method": {"name": "revPBE+D3", "program": "our DFT code", "in_general": "The crystal is relaxed with density functional theory in our DFT code, a plane-wave PAW code, using revPBE+D3, with spin. That is revPBE, a GGA functional, with the D3(BJ) correction for dispersion forces. DFT starts from a learned potential's guess (PET-MAD or PET-OMat) where that lies near the starting structure, and from the starting structure too where the guess goes far. A few collinear magnetic orders are tried wherever a moment survives, and the relaxation keeps the starting symmetry unless such an order lowers it. All this is at 0 K, for perfectly ordered crystals, without zero-point energy, spin–orbit coupling or a Hubbard U.", "caveats": ["Holding 4f in the core can leave false steps in formation energy against La and Lu, which keep it in the valence. We haven't measured them in revPBE+D3. A frozen 4f shell overstates the lanthanides' contraction. In our r²SCAN tests against measured cells, insulators' volumes were typically 2% too large with Pr or Nd and 1 to 2% too small with Dy to Tm, against 0.5% too large with Y, La or Lu.", "Our PAW files hold the 4f electrons of Sm in the core, as those of a trivalent ion, so its 4f moments and levels are left out unless a method treats that shell by name."]}, "notes": ["Sm is calculated as trivalent, with its 4f electrons held in the core, so their moment and levels are left out. Its PAW file is pslibrary's, regenerated by Quantum ESPRESSO 7.5's atomic code with an added f projector that was set by agreement with VASP.", "Holding 4f in the core can leave false steps in formation energy against La and Lu, which keep it in the valence. We haven't measured them in revPBE+D3. A frozen 4f shell overstates the lanthanides' contraction. In our r²SCAN tests against measured cells, insulators' volumes were typically 2% too large with Pr or Nd and 1 to 2% too small with Dy to Tm, against 0.5% too large with Y, La or Lu."], "structure": {"cell": {"a": 5.774, "b": 7.966, "c": 5.511}, "sites": [["Sm", "4c", 0.0601, 0.25, 0.4827], ["Sc", "4a", 0, 0, 0], ["O", "4c", 0.4543, 0.25, 0.6174], ["O", "8d", 0.1967, 0.5613, 0.6944]], "relaxed_in": "revPBE+D3", "starting_structure": "a measured one from the Crystallography Open Database", "before_relaxation": {"space_group": "Pnma", "cell": {"a": 5.762, "b": 7.967, "c": 5.534}, "sites": [["Sm", "4c", 0.0569, 0.25, 0.4854], ["Sc", "4a", 0, 0, 0], ["O", "4c", 0.4512, 0.25, 0.6118], ["O", "8d", 0.1944, 0.5606, 0.6986]]}}, "values": {"volume_Å3_per_atom": 12.67, "density_g_per_cm3": 6.38, "formation_energy_eV_per_atom": -3.516, "band_gap_eV": 4.48, "least_direct_gap_eV": 4.48, "magnetic_order_without_4f_moments": "none"}, "measured": ["Measured at an unlisted temperature: a = 5.762 Å, b = 7.967 Å and c = 5.534 Å (Liferovich and Mitchell, Journal of Solid State Chemistry 177, 2188, 2004; COD 1532830). The relaxed volume is 0.2% smaller. In the measured cell, the relaxed fractional coordinates put every atom within 0.04 Å of its measured place."], "notes_on_the_results": {"notes": ["Relaxed SmScO₃: space group Pnma, 20 atoms in the primitive cell, 12.67 Å³ per atom, 6.38 g/cm³", "Neighbours: Sm has 8 O at 2.29 to 2.85 Å [1 more O at 3.36 Å]. Sc has 6 O (2 at 2.09 and 4 at 2.11 Å) [ScO₆ octahedron]. O1 has 2 Sc at 2.11 Å and 2 Sm at 2.29 and 2.39 Å. O2 has 2 Sc at 2.09 and 2.11 Å (144° apart) and 3 Sm (1 at 2.33, 1 at 2.60 and 1 at 2.85 Å). The shortest Sm–Sc distance is 3.23 Å, Sm–Sm 3.86 Å and Sc–Sc 3.98 Å.", "Formation energy: −3.516 eV per atom, from rhombohedral Sm (space group R-3m), hcp Sc (space group P6_3/mmc) and O₂ molecules.", "Magnetism: no moments survive from a start with parallel spins. Sm's 4f moment is left out, since its 4f electrons are held in the core.", "Band gap (revPBE+D3): 4.48 eV, direct, at Γ."]}, "run_times": {"this_calculation": ["Our DFT code, revPBE+D3 single point, 2 runs (20 atoms): 9 s (36 k-points, spin-polarised) and 10 s (150 k-points) on 4 vCPUs (AMD EPYC).", "Our DFT code, revPBE+D3 relaxation (20 atoms, 36 k-points, 7 steps): 29 s on 4 vCPUs (AMD EPYC).", "Our DFT code, revPBE+D3 single point with band energies (20 atoms, 36 k-points, bands at 74 k-points): 4 s on 16 vCPUs (AMD EPYC).", "Our DFT code, revPBE+D3 single point with band energies (20 atoms, 36 k-points, bands at 6 k-points): 5 s on 4 vCPUs (AMD EPYC).", "s-dftd3, D3 dispersion energies at several volumes (20 atoms): 1 s on 4 vCPUs (AMD EPYC).", "Together these used 4.7 vCPU-minutes."]}}